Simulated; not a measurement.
{"formula": "Pd2Te3", "space_group": "R-3c", "property": "Bader charges", "method": {"name": "r²SCAN+rVV10, with Bader's analysis of the density", "program": "our DFT code", "known_error": "In our tests on over 100 crystals, our DFT code's and VASP's mean charges of an element differed by 0.01 e in the median, and by about 0.3 e at most, in perchlorates, where our DFT code's match a calculation with all the electrons."}, "notes": ["A Bader charge is not an oxidation state: in a salt it's usually smaller, and in an alloy it also counts how the atoms share the space.", "Our own script averages the atoms' charges, and gives any maximum of the density on a bond between two like atoms of a non-metal or metalloid to those atoms.", "Electrons between the atoms, as in an electride, count as an atom's unless the density has a maximum there.", "The values leave out spin–orbit coupling."], "caution": "The crystal's structure or ground state is in some doubt; see the notes after the results.", "values": {"mean_charges_e": {"Pd": -0.14, "Te": 0.09}, "mean_basin_volumes_Å3": {"Pd": 18.4, "Te": 28.6}}, "structure": {"cell": {"a": 6.962, "c": 17.551}, "sites": [["Pd", "12c", 0, 0, 0.1522], ["Te", "18e", 0.3072, 0, 0.25]], "relaxed_in": "r²SCAN+rVV10", "starting_structure": "a calculated one from the Alexandria database"}, "ground_state": {"method": "r²SCAN+rVV10", "program": "our DFT code", "energy_above_hull_meV_per_atom": 57, "magnetic_order": "none"}, "notes_on_the_results": {"notes": ["The remaining notes are on the crystal's structure and ground state.", "Another structure of this formula, one from OQMD in space group P-3m1, lies 45 meV per atom below the crystal."]}, "run_times": {"this_property": ["Our DFT code, r²SCAN+rVV10 single point with Bader charges (10 atoms, 7×7×7 k-mesh): 35 s on 4 vCPUs (AMD EPYC)."]}}